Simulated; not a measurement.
{"formula": "LaAu5In", "space_group": "I-4m2", "property": "orbital make-up of the electronic states", "method": {"name": "r²SCAN, with Löwdin's projections of the states", "program": "our DFT code", "known_error": "In our tests on 61 crystals, our DFT code and VASP agreed within 0.05 eV on a centre and 1 point on a share nine times in ten, but another choice of orbitals often changes a share by 10 to 60% of itself, and typically moves a centre by 0.1 eV, or by 0.3 for an early metal's d and 0.7 for a metal's p."}, "notes": ["Our DFT code projects the states on free atoms' orbitals, made orthogonal by Löwdin's method, and our own script averages over energy, so counts and shares are approximate.", "A shell's centre is the mean energy of the middle 80% of its filled states, over all its element's atoms, and its marks are the means around their 10% and 90% points. Its count includes its share of the bonds, so a formally empty shell has one too.", "Energies are from the Fermi level, and states are counted down to −12 eV, or −17 for La 5d, In 5s and In 5p. A shell may have gaps between its marks, so its centre is a mean and needn't be a level. Weight in a distant band can pull a mark far out, and the centre too.", "Densities of states are of both spins, and are converged to about 5%, except beside narrow peaks and in dips. Those at the Fermi level are averaged over about 0.1 eV, so beside a steep edge they take in its tail.", "The rest of the states lies in shells that aren't named, such as most elements' outer s, or in no orbital, as between the atoms. Most metals' empty p shells aren't projected on, so their neighbours' counts and shares take in part of that weight.", "The d shell of La is wide enough to take in part of the neighbours' states, so its weight in the filled states and at the Fermi level can be too high.", "The f shell of La is empty in the free atom, so its count is mixed in from other states, and its weight in the filled states and at the Fermi level depends much on the projection.", "These states are calculated without spin–orbit coupling, which would split Au 5d and In 5p."], "structure": {"cell": {"a": 7.246, "c": 5.486}, "sites": [["La", "2a", 0, 0, 0], ["Au", "2c", 0, 0.5, 0.25], ["Au", "8g", 0.3064, 0.3064, 0], ["In", "2d", 0, 0.5, 0.75]], "relaxed_in": "r²SCAN", "starting_structure": "a calculated one, made by putting other elements into a structure from the Materials Project or the Crystallography Open Database and relaxing it with the learned potential PET-OMat"}, "values": {"filled_shells": {"La 5d": {"electrons_per_atom": 2.2, "centre_eV": -3.06, "lower_mark_eV": -6.5, "upper_mark_eV": -0.3}, "La 4f": {"electrons_per_atom": 0.2, "centre_eV": -2.59, "lower_mark_eV": -5.7, "upper_mark_eV": -0.2}, "Au 5d": {"electrons_per_atom": 9.7, "centre_eV": -4.67, "lower_mark_eV": -6.2, "upper_mark_eV": -3.0}, "In 5s": {"electrons_per_atom": 1.3, "centre_eV": -6.32, "lower_mark_eV": -8.9, "upper_mark_eV": -1.4}, "In 5p": {"electrons_per_atom": 2.4, "centre_eV": -3.99, "lower_mark_eV": -6.9, "upper_mark_eV": -0.7}}, "states_at_the_fermi_level_per_eV_per_atom": 0.44, "mean_states_per_eV_per_atom_in_ranges_from_the_fermi_level": {"−1.5 to 0 eV": 0.34, "−0.3 to 0 eV": 0.36, "0 to 0.3 eV": 0.4, "0 to 1.5 eV": 0.35}, "shares_at_the_fermi_level_percent": {"La 5d": 31, "In 5p": 13, "Au 5d": 12, "La 4f": 5, "In 5s": 3, "the rest": 37}, "states_at_the_fermi_level_per_eV_per_atom_of_its_element": {"La 5d": 0.95, "La 4f": 0.15, "Au 5d": 0.076, "In 5s": 0.081, "In 5p": 0.4}}, "ground_state": {"method": "r²SCAN", "program": "our DFT code", "energy_above_hull_meV_per_atom": 0, "magnetic_order": "none"}, "notes_on_the_results": {"notes": ["Within 1.5 eV of the Fermi level the density of states, per eV and atom and averaged over about 0.1 eV, is highest (0.49) at −0.90 eV. Within 1.5 eV of the Fermi level it is lowest (0.21) at −1.25 eV."]}, "run_times": {"this_property": ["Our DFT code, r²SCAN single point with density of states (7 atoms, 8×8×8 k-mesh, 15×15×15 k-mesh for the density of states): 25 s on 16 vCPUs (AMD EPYC)."]}}